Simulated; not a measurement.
{"formula": "SrAu2P", "space_group": "I-4m2", "property": "Mössbauer parameters", "of": {"nucleus": "197Au"}, "method": {"name": "r²SCAN", "program": "dft", "known_error": "Those of linear gold(I) were 11 to 38% too small, and those of square-planar gold(III) up to 1.9 mm/s off, most of all where the measured one is near zero."}, "notes": ["Spin–orbit coupling is left out, which can move the gradients at and beside Au. In our tests it moved some heavy elements' by next to nothing, and Bi's in Bi₂Se₃ by over half.", "The line was fitted to shifts from −1.47 to +2.45 mm/s, so one outside that range may be further off."], "values": {"sites": {"Au": {"isomer_shift_mm_per_s": null, "quadrupole_splitting_mm_per_s": 5.12, "Vzz_1e21_V_per_m2": 45.9, "asymmetry": 0.56, "Vzz_axis": "at right angles to c"}}}, "structure": {"cell": {"a": 4.38, "c": 9.604}, "sites": [["Sr", "2a", 0, 0, 0], ["Au", "4e", 0, 0, 0.3533], ["P", "2c", 0, 0.5, 0.25]], "relaxed_in": "r²SCAN", "starting_structure": "a calculated one from the Alexandria database"}, "ground_state": {"method": "r²SCAN", "program": "dft", "energy_above_hull_meV_per_atom": 45, "magnetic_order": "none"}, "notes_on_the_results": {"notes": ["The parameters are for atoms at rest. Velocities are for the γ ray of 77.3 keV. The splitting has the sign of eQVzz, for the ground level's tabulated quadrupole moment Q of +547 mb (Stone, IAEA, INDC(NDS)-0833, 2021).", "At Au the isomer shift comes out as +3.65 mm/s.", "By Löwdin's projections in the DFT code, Au's d orbitals hold 9.62 electrons, and dxy + dx²−y² − (dxz + dyz)/2 − dz² is −0.09, with z along the axis of Vzz. These counts move charge from anions to cations, so they compare only between sites with like neighbours, and to about 0.03 electron. A positive imbalance makes Vzz more positive, but uneven p orbitals, which aren't counted, often outweigh it.", "The isomer shift is against a source in Pt, from the density at the nucleus by a straight line that is fitted to the measured shifts of 12 sites. It misses those by nearly a fifth of their range, so the shift isn't given as a value."]}, "run_times": {"this_property": ["r²SCAN single point with electric field gradients (4 atoms, 11,664 k-points): 52 s on 4 vCPUs (Intel Xeon).", "r²SCAN single point with electric field gradients on a coarser k-mesh as a check (4 atoms, 4,500 k-points): 46 s on 4 vCPUs (Intel Xeon).", "r²SCAN single point (4 atoms, 2,304 k-points): 26 s on 4 vCPUs (AMD EPYC).", "Together these used 8.3 vCPU-minutes."]}}